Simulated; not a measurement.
{"formula": "Pb2HgNpO8", "space_group": "Cmmm", "property": "electric field gradients and quadrupole couplings", "method": {"name": "r²SCAN", "program": "dft", "known_error": "These runs use the DFT code's usual PAW data, as the ground state did."}, "notes": ["The gradients are for atoms at rest. Vzz is the tensor's principal value of largest size. A coupling is the size of eQVzz/h, for the isotope's tabulated quadrupole moment Q (Stone, IAEA, INDC(NDS)-0833, 2021). A site's number counts its element's sites in the structure's order.", "Spin–orbit coupling is left out, which can move the gradients at and beside Pb, Hg and Np. In our tests it moved some heavy elements' by next to nothing, and Bi's in Bi₂Se₃ by over half.", "We haven't compared a gradient at Pb and Hg with measurement, so the known error doesn't cover it.", "The gradients are those of the magnetic state, whose order, uneven filling of the orbitals or slight distortion can give a site a gradient or an asymmetry that the structure's symmetry forbids. Where it makes a site's atoms differ, the largest is given. An NQR line leaves out the hyperfine field of that order, which would split it.", "The remaining notes are on the crystal's structure and ground state.", "A partly filled 5f shell has several states in r²SCAN, and a calculation can end in one that is up to 0.1 eV per atom above the lowest, with another gap and another ranking of the magnetic orders.", "The ground state's moments on neptunium are the spins alone, without the orbital moments that spin–orbit coupling brings. The real moments on neptunium, and their order, may be quite different, or they may vanish.", "r²SCAN puts the filled 5f levels of neptunium too high and the empty ones too low, so the real gap may be much wider than r²SCAN's, as it was by 1.5 to 2 eV in our tests of three dioxides.", "With spin–orbit coupling a gap in r²SCAN is usually too narrow, so it needn't be nearer the real one than the gap without.", "r²SCAN can choose the wrong magnetic order, or give one to a crystal that really has none."], "caution": "Some of these results are doubtful; see the notes after them.", "values": {"sites": {"Pb": {"Vzz_1e21_V_per_m2": -20.4, "asymmetry": 0.32}, "Hg": {"Vzz_1e21_V_per_m2": -17.5, "asymmetry": 0.96, "Vzz_axis": "along a (towards a neighbouring O)", "isotope": "201Hg", "quadrupole_coupling_size_MHz": 164, "highest_NQR_line_MHz": 93.9}, "Np": {"Vzz_1e21_V_per_m2": null}, "O1": {"Vzz_1e21_V_per_m2": -13.8, "asymmetry": 0.11, "isotope": "17O", "quadrupole_coupling_size_MHz": 8.56, "highest_NQR_line_MHz": 2.56}, "O2": {"Vzz_1e21_V_per_m2": -10.2, "asymmetry": 0.28, "isotope": "17O", "quadrupole_coupling_size_MHz": 6.32, "highest_NQR_line_MHz": 1.87}, "O3": {"Vzz_1e21_V_per_m2": 6.24, "asymmetry": 0.68, "isotope": "17O", "quadrupole_coupling_size_MHz": 3.86, "highest_NQR_line_MHz": 1.08}}}, "structure": {"cell": {"a": 7.173, "b": 7.235, "c": 6.738}, "sites": [["Pb", "4k", 0, 0, 0.2489], ["Hg", "2b", 0.5, 0, 0], ["Np", "2c", 0.5, 0, 0.5], ["O", "4g", 0.1901, 0, 0], ["O", "4h", 0.1944, 0, 0.5], ["O", "8n", 0, 0.3043, 0.2882]], "relaxed_in": "r²SCAN", "starting_structure": "a calculated one from the Alexandria database"}, "ground_state": {"method": "r²SCAN", "program": "dft", "energy_above_hull_meV_per_atom": 73, "magnetic_order": "antiferromagnetic", "kind_of_order_is_decided_in_this_method": false}, "notes_on_the_results": {"notes": ["In 10²¹ V/m², Vzz comes out as +30.3 (asymmetry 0.09) at Np. That isn't given as a value, since the f shell may be partly filled, and this calculation can't be relied on for which of its orbitals are filled.", "Where the asymmetry is near 1, Vzz's sign and axis say little.", "The remaining notes are on the crystal's structure and ground state.", "The magnetic order is undecided, since the lowest states are too close to rank with confidence.", "The gap depends on the order: in r²SCAN and on the same k-points, another state, with a net moment of 1.0 μB per formula unit, has a gap that is 0.06 eV narrower."]}, "run_times": {"this_property": ["r²SCAN single point with electric field gradients (24 atoms, 108 k-points, spin-polarised): 80 s on 4 vCPUs (Intel Xeon)."]}}